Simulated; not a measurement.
{"formula": "Cs3Tl2PuO6", "space_group": "C2/m", "property": "electric field gradients and quadrupole couplings", "method": {"name": "r²SCAN+U (U = 1 eV on Pu)", "program": "dft", "known_error": "In our tests on 74 crystals, none a known magnet or with a U, 83 quadrupole couplings lay typically 10% from the measured ones, but small ones can be far off, and in four salts with nearly degenerate d orbitals Fe's Mössbauer splittings were mostly 1.6 to 3 times too large."}, "notes": ["The gradients are for atoms at rest. Vzz is the tensor's principal value of largest size. A coupling is the size of eQVzz/h, for the isotope's tabulated quadrupole moment Q (Stone, IAEA, INDC(NDS)-0833, 2021). A site's number counts its element's sites in the structure's order.", "Spin–orbit coupling is left out, which can move the gradients at and beside Tl and Pu. In our tests it moved some heavy elements' by next to nothing, and Bi's in Bi₂Se₃ by over half.", "We haven't compared a gradient at Tl with measurement, so the known error doesn't cover it.", "The gradients are those of the magnetic state, whose order, uneven filling of the orbitals or slight distortion can give a site a gradient or an asymmetry that the structure's symmetry forbids. Where it makes a site's atoms differ, the largest is given. An NQR line leaves out the hyperfine field of that order, which would split it.", "The remaining notes are on the crystal's structure and ground state.", "With spin–orbit coupling a gap in r²SCAN+U is usually too narrow, so it needn't be nearer the real one than the gap without.", "r²SCAN+U can choose the wrong magnetic order, or give one to a crystal that really has none."], "caution": "Some of these results are doubtful; see the notes after them.", "values": {"sites": {"Cs1": {"Vzz_1e21_V_per_m2": -26.9, "asymmetry": 0.42, "isotope": "133Cs", "quadrupole_coupling_size_MHz": 2.23, "highest_NQR_line_MHz": 0.469}, "Cs2": {"Vzz_1e21_V_per_m2": -15.5, "asymmetry": 0.33, "isotope": "133Cs", "quadrupole_coupling_size_MHz": 1.28, "highest_NQR_line_MHz": 0.272}, "Tl": {"Vzz_1e21_V_per_m2": -20.2, "asymmetry": 0.95}, "Pu": {"Vzz_1e21_V_per_m2": null}, "O1": {"Vzz_1e21_V_per_m2": 5.56, "asymmetry": 0.07, "Vzz_axis": "towards a neighbouring Pu", "isotope": "17O", "quadrupole_coupling_size_MHz": 3.44, "highest_NQR_line_MHz": 1.03}, "O2": {"Vzz_1e21_V_per_m2": 3.95, "asymmetry": 0.75, "Vzz_axis": "at 17° to its shortest bond (to Pu)", "isotope": "17O", "quadrupole_coupling_size_MHz": 2.45, "highest_NQR_line_MHz": 0.674}}}, "structure": {"cell": {"a": 7.183, "b": 11.419, "c": 6.961, "beta": 111.24}, "sites": [["Cs", "2a", 0, 0, 0], ["Cs", "4g", 0, 0.324, 0], ["Tl", "4h", 0, 0.1873, 0.5], ["Pu", "2d", 0, 0.5, 0.5], ["O", "4i", 0.3521, 0, 0.6804], ["O", "8j", 0.1813, 0.3688, 0.6807]], "relaxed_in": "r²SCAN+U (U = 1 eV on Pu)", "starting_structure": "a calculated one from the Alexandria database"}, "ground_state": {"method": "r²SCAN+U", "program": "dft", "energy_above_hull_meV_per_atom": 83, "magnetic_order": "antiferromagnetic", "kind_of_order_is_decided_in_this_method": false}, "notes_on_the_results": {"notes": ["In 10²¹ V/m², Vzz comes out as +46.0 (asymmetry 0.47) at Pu. That isn't given as a value, since the f shell may be partly filled, and this calculation can't be relied on for which of its orbitals are filled.", "By Löwdin's projections, O1's p orbital along the axis of Vzz holds 1.45 electrons, and the two across it 1.59 each on average; O2's p orbital along the axis of Vzz holds 1.51 electrons, and the two across it 1.62 each on average. These counts move charge from anions to cations, so they compare only between sites with like neighbours, and to about 0.03 electron. In our tests an imbalance of under 0.2 electron followed the gradient poorly.", "Where the asymmetry is near 1, Vzz's sign and axis say little.", "The remaining notes are on the crystal's structure and ground state.", "The ground state's moments on plutonium are the spins alone, without the orbital moments that spin–orbit coupling brings. The real moments on plutonium, and their order, may be quite different, or they may vanish.", "The magnetic order is undecided, since the lowest states are too close to rank with confidence.", "The electrons with a U may settle in several states, and this is the lowest that a search found in this cell."]}, "run_times": {"this_property": ["r²SCAN+U single point with electric field gradients (24 atoms, 80 k-points, spin-polarised): 61 s on 16 vCPUs (Intel Xeon).", "r²SCAN+U single point (24 atoms, 80 k-points, spin-polarised): 56 s on 16 vCPUs (Intel Xeon).", "Together these used 31 vCPU-minutes."]}}